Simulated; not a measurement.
{"formula": "Cu2O(SeO3)", "space_group": "P2_1/c", "property": "magnetic ground state among collinear orders", "method": {"name": "r²SCAN", "program": "dft", "known_error": "On insulators without a U in our tests, it told rightly whether a magnet has a net moment or is an antiferromagnet in 124 of 135, missed measured ordered moments by 0.4 μB on average, and gave an order to 9 of 22 that really have none. Its competing phases and elements may have used one too. Put on one zero, their energies agreed within 0.13 meV per atom in nine of ten, but about one magnetic run in fifty ended in another state."}, "notes": ["The moments are spins alone, and a site's is that within a sphere whose radius is about 0.4 of its atom's shortest bond.", "A label such as Cu1 counts that element's sites, in the structure's order."], "caution": "Some of these results are doubtful; see the notes after them.", "values": {"magnetic_order": "antiferromagnetic", "kind_of_order_is_decided_in_this_method": true, "net_moment_μB_per_formula_unit": 0.0, "site_moments_μB": {"Cu1": [0.63, -0.63], "Cu2": [0.63, -0.63], "Cu3": [0.64, -0.64], "O2": [0.19, -0.19], "O3": [0.06, -0.06], "O4": [0.06, -0.06]}, "list_of_orders": [{"order": "the ground state's order (spins opposed in all of the Cu3–Cu3 pairs at 2.97 Å, none of the Cu1–Cu3 pairs at 3.01 Å, none of the Cu2–Cu3 pairs at 3.10 Å and all of the Cu3–Cu3 pairs at 5.63 Å)", "energy_meV_per_magnetic_atom": -11.0}, {"order": "spins opposed in all of the Cu3–Cu3 pairs at 2.97 Å, half of the Cu1–Cu3 pairs at 3.01 Å, none of the Cu2–Cu3 pairs at 3.10 Å and all of the Cu3–Cu3 pairs at 5.63 Å", "energy_meV_per_magnetic_atom": -8.2}, {"order": "spins opposed in all of the Cu3–Cu3 pairs at 2.97 Å, none of the Cu1–Cu3 pairs at 3.01 Å, half of the Cu2–Cu3 pairs at 3.10 Å and none of the Cu3–Cu3 pairs at 5.63 Å", "energy_meV_per_magnetic_atom": -6.2}, {"order": "parallel spins", "energy_meV_per_magnetic_atom": 0}]}, "measured": ["Measured on Cu2OSeO3 (P213): net moment 0.143 μB/atom (at 2 K, by SQUID magnetometry, on a single crystal).", "Measured on Cu2OSeO3 (P213): saturation moment per atom 0.151 μB (single crystal, 5 K, magnetometry).", "Measured on Cu2SeO4 (P213): saturation moment per atom 0.1429 μB (single crystal, 2 K, SQUID magnetometry)."], "structure": {"cell": {"a": 6.98, "b": 5.97, "c": 10.757, "beta": 128.04}, "sites": [["Cu", "2a", 0, 0, 0], ["Cu", "2b", 0.5, 0, 0], ["Cu", "4e", 0.0063, 0.2039, 0.2582], ["Se", "4e", 0.3334, 0.5769, 0.0972], ["O", "4e", 0.0884, 0.5626, 0.8974], ["O", "4e", 0.1526, 0.0331, 0.8996], ["O", "4e", 0.2357, 0.7162, 0.6551], ["O", "4e", 0.4534, 0.2142, 0.4022]], "relaxed_in": "r²SCAN", "starting_structure": "a calculated one from the Materials Project"}, "ground_state": {"method": "r²SCAN", "program": "dft", "energy_above_hull_meV_per_atom": 0}, "notes_on_the_results": {"notes": ["By their coarse meshes of k-points, the list's energies can be several meV off.", "Spins are opposed in all of the Cu3–Cu3 pairs at 2.99 Å and in none of the Cu1–Cu3 pairs at 3.01 Å.", "This is the lowest state found from 50 collinear starts. The list's distances and energies, per Cu, are from rougher runs with fewer k-points, on the structure relaxed from parallel spins. With the two compared states relaxed and with the full k-points, this state lies 12.2 meV per Cu below parallel spins. The list leaves out further states, from −6.1 up.", "Without a U, the gap in r²SCAN of a compound with moments on an open d shell can be several times too narrow."]}}